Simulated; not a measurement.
{"formula": "NbV4Mn5", "space_group": "P4/mmm", "property": "plasma frequency and Fermi velocity", "method": {"name": "r²SCAN", "program": "The DFT code and BoltzTraP2 26.3.1", "known_error": "In our tests on 28 metals, its plasma frequencies missed the measured ones by 13% in the median and were mostly too high, most of all in the magnets Fe and FeSn, at 1.7 and 2.6 times the measured."}, "notes": ["BoltzTraP2 interpolated the bands from 3472 irreducible k-points. The sums over the Fermi surface are at 300 K, without spin–orbit coupling. The plasma frequency is Drude's, unscreened. All electrons are taken to have one mean free path λ, which isn't calculated. Correlations that make electrons heavier are left out.", "These are the figures of the magnetic order that is given, and can change much with that order.", "The remaining notes are on the crystal's structure and ground state.", "r²SCAN can give a metal moments that are too large, or that the real one lacks, and can choose the wrong order.", "r²SCAN's large moments on V made several metals' volumes over 5% too large in our tests."], "values": {"plasma_frequency_eV": 2.46, "rms_fermi_velocity_1e5_m_per_s": 2.45, "resistivity_times_mean_free_path_1e-16_ohm_m2": 25.4, "lowest_plasma_frequency_eV": 0.58, "highest_plasma_frequency_eV": 2.98, "resistivity_times_mean_free_path_along_best_axis_1e-16_ohm_m2": 17.4, "resistivity_times_mean_free_path_along_worst_axis_1e-16_ohm_m2": 334}, "structure": {"cell": {"a": 2.957, "c": 15.725}, "sites": [["Nb", "1a", 0, 0, 0], ["V", "2g", 0, 0, 0.213], ["V", "2g", 0, 0, 0.4046], ["Mn", "1d", 0.5, 0.5, 0.5], ["Mn", "2h", 0.5, 0.5, 0.1213], ["Mn", "2h", 0.5, 0.5, 0.3099]], "relaxed_in": "r²SCAN", "starting_structure": "a calculated one from the Alexandria database"}, "ground_state": {"method": "r²SCAN", "program": "dft", "energy_above_hull_meV_per_atom": 8, "magnetic_order": "antiferromagnetic"}, "notes_on_the_results": {"notes": ["The plasma frequency is 2.98 eV in the ab plane and 0.58 along c, with a root mean square of 2.46. On their own k-mesh, these sums have 0.53 states per eV and atom at the Fermi level.", "The resistivity times λ is 17.4 × 10⁻¹⁶ Ω m² in the ab plane and 334 along c, with a harmonic mean of 25.4."]}, "run_times": {"this_property": ["r²SCAN single point with band energies, 26 runs (20 atoms, 338 k-points, spin-polarised): from 40 s (bands at 42 k-points) to 2.2 min (bands at 320 k-points) on 16 vCPUs (AMD EPYC), summing to 42 min.", "BoltzTraP2, band interpolation and Boltzmann transport, 5 runs (20 atoms, 36 bands): from 5 s (42 irreducible k-points) to 25 s (1,328 irreducible k-points) on 4 vCPUs (AMD EPYC), summing to 52 s.", "BoltzTraP2, band interpolation and Boltzmann transport (20 atoms, 36 bands, 3,472 irreducible k-points): 92 s on 32 vCPUs (AMD EPYC).", "Together these used 12 vCPU-hours."]}}